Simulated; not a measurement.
{"fragment": "N", "formula": "N", "face": "HfN(100)", "about": "Part of a network of reactions for the thermal atomic layer deposition of HfN on itself. The slab was cut from the crystal at rev-vdW-DF2's lattice (a = 4.529 Å), and is 6.9 Å thick, with its lowest 50% of atoms held and Hf and N outermost. In rev-vdW-DF2 it had the lowest surface energy of 6 endings with the film's own formula, of 6 low-index faces that aren't polar, each in its smallest cell. In rev-vdW-DF2's tests of this slab with Cl, CO and an adatom, a finer k-mesh than the energies' moved an energy of adsorption by up to 0.02 eV (1.1%), a wider cell (where the site was the same) by 0.01 eV (0.6%), and more held layers by 0.07 eV (3.0%), where the percentages are of those energies' mean size. Its low work function can bring the program's warning of density in the vacuum, but 7.5 Å more vacuum moved the energies of NH₃, NH₂ and Br by at most 0.001 eV (0.1% of their binding). Vibrations are taken on a rigid slab, so by the reduced mass the stretch of a bond to one of its N, other than H's, can be a quarter or more too low.", "method": "Plane-wave PAW DFT. rev-vdW-DF2 made the structures and vibrations, from starts that learned potentials proposed, and r²SCAN+rVV10, optB88-vdW and RPBE are single points on those structures. optB88-vdW is close kin to rev-vdW-DF2, so their agreement shows little, and RPBE has no dispersion, so it binds large fragments too weakly. A star marks what is adsorbed. Each fragment is alone in its cell on a clean face, where a film that grows is crowded and rough. Energies are electronic, with no zero-point energy unless they say so. The slab is Hf40N40, with its lowest 40 atoms held, in a cell of 1.03 nm² by 22.5 Å, with a dipole correction. Its k-mesh is 2×2 shifted for structures and 3×3 for energies, which are extrapolated from a Gaussian smearing of 0.2 eV. Each energy had a search for lower electronic states. rev-vdW-DF2's also tested for a magnet, and the other methods have spin only where it found one. Free molecules and solids were relaxed in rev-vdW-DF2 too, in cells and meshes of their own, and each method has one cutoff for them and the slab. Atoms count as bonded within 1.22 times the sum of their covalent radii plus 0.1 Å, and hollows of different stacking aren't told apart. Wavenumbers are with the slab held still, so by the reduced mass the stretch of a bond to one of its atoms is too low, by up to about half where that atom is much the lighter.", "search": "The learned potential PET-MAD relaxed 32 starts, which were made by docking it at random sites. Another learned potential relaxed 48 more starts. DFT relaxed 2 of the proposed structures.", "known_errors": ["Against 9 binding energies of H, O and small molecules on Ru, Rh and Ir, derived from measurements, the mean absolute error was 0.33 eV (29% of the mean size) in rev-vdW-DF2, 0.49 (43%) in r²SCAN+rVV10, 0.33 (29%) in optB88-vdW and 0.29 (25%) in RPBE. In rev-vdW-DF2, all of them were too strong. RPBE's error is mostly that of NH₃ and two alkanes, which it binds too weakly or not at all. In rev-vdW-DF2, 7 differences between them of over 0.2 eV (0.61 on average) were 25% off, and 100% had the right sign. So rev-vdW-DF2 missed our pass mark (0.2 eV and 25%, with differences under 50% off and 85% right in sign). Trends between faces are barely tested. No measured case had a halogen, a precursor or a large ligand, or was on Mo or a compound.", "A random 75 early fragments were searched again, about three times as hard and from another seed. In rev-vdW-DF2 that found a state over 0.1 eV lower (3% of a mean formation energy) in 6 of them, by at most 0.8 eV. The larger ones among them had had about 50 to 65 starts on PET-MAD, where later ones have 112."], "formation_energy_eV": {"reaction": "NH3(g) → N* + 1.5 H2(g)", "rev-vdW-DF2": 1.22, "r²SCAN+rVV10": 1.0, "optB88-vdW": 0.97, "RPBE": 1.41, "range": "0.44 eV, 38% of their mean size (0.25 eV without RPBE)", "signs": "agree"}, "in_rev-vdW-DF2": {"bonded": "N to 2 Hf", "bonds_to_the_slab_Å": {"N1–Hf(s)": [2.0, 2.0]}, "bader_charge_e": -1.38, "work_function_eV": {"clean": 2.87, "with_it": 3.44}, "d_band_centre_of_the_bonded_atoms_when_clean_eV": 1.44, "largest_move_of_a_slab_atom_Å": 0.39, "wavenumbers_cm-1": "294 498 615", "poses_and_their_eV_above_it_on_the_structures_mesh": [["N to 2 Hf", 0.0], ["N to 2 Hf and 1 N", 0.46]], "structure_Å": "N1 0.00 0.00 1.59; Hf(s) -1.39 -0.46 0.22; Hf(s) 1.39 0.46 0.22"}, "run_times": ["a search for a fragment's poses with the learned potential PET-MAD (81 atoms): 127 s on 16 vCPUs (Intel Xeon).", "relaxations with a learned potential, and not DFT (81 atoms): 4 s on one shared H100.", "rev-vdW-DF2 relaxation of a slab, 3 runs (80 to 81 atoms): 41 to 349 s each on 16 vCPUs (AMD EPYC, Intel Xeon).", "rev-vdW-DF2 single point on a slab, with a search for lower electronic states, 3 runs (80 to 81 atoms): 29 to 496 s each on 16 vCPUs (AMD EPYC).", "r²SCAN+rVV10 single point on a slab, with a search for lower electronic states, 2 runs (80 to 81 atoms): 399 to 538 s each on 16 vCPUs (Intel Xeon).", "optB88-vdW single point on a slab, with a search for lower electronic states, 2 runs (80 to 81 atoms): 98 to 164 s each on 16 vCPUs (AMD EPYC, Intel Xeon).", "RPBE single point on a slab, with a search for lower electronic states, 2 runs (80 to 81 atoms): 51 to 54 s each on 16 vCPUs (AMD EPYC).", "rev-vdW-DF2 force constants of an adsorbate by finite differences in the DFT code (81 atoms): 163 s on 16 vCPUs (Intel Xeon)."]}